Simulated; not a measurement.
{"formula": "Mn4ZnSiC2", "space_group": "P-6m2", "property": "magnetic ground state among collinear orders", "method": {"name": "r²SCAN", "program": "dft", "known_error": "On metals of V to Ni other than oxides and halides in our tests, it told rightly whether a magnet has a net moment or is an antiferromagnet in 82 of 96, made strong magnets' net moments 14% too large on average, and gave moments to 13 of 22 that have no magnetic order. Its competing phases and elements may have used any of our builds. Put on one zero, their energies agreed within 0.13 meV per atom in nine of ten, but about one magnetic run in fifty ended in another state."}, "notes": ["The moments are spins alone, and a site's is that within a sphere whose radius is about 0.4 of its atom's shortest bond.", "A label such as Mn1 counts that element's sites, in the structure's order.", "Plain r²SCAN's moments in the antiferromagnetic metals that we tested were about right where the measured ones are large, but 1 to 2 μB too high where those are about 2 μB or less. Plain r²SCAN also gives moments, small or large, to many metals that have no magnetic order."], "caution": "Some of these results are doubtful; see the notes after them.", "structure": {"cell": {"a": 2.84, "c": 12.513}, "sites": [["Mn", "2g", 0, 0, 0.3467], ["Mn", "2h", "1/3", "2/3", 0.1703], ["Zn", "1a", 0, 0, 0], ["Si", "1d", "1/3", "2/3", 0.5], ["C", "2i", "2/3", "1/3", 0.2558]], "relaxed_in": "r²SCAN", "starting_structure": "a calculated one from the Open Quantum Materials Database"}, "values": {"magnetic_order": "antiferromagnetic", "kind_of_order_is_decided_in_this_method": true, "net_moment_μB_per_formula_unit": 0.0, "site_moments_μB": {"Mn1": [2.25, -2.25], "Mn2": [2.42, -2.42], "C": [0.25, -0.25]}, "list_of_orders": [{"order": "the ground state's order (spins opposed in none of the Mn1–Mn2 pairs at 2.73 Å, all of the Mn1–Mn1 pairs at 3.75 Å and all of the Mn2–Mn2 pairs at 4.22 Å)", "energy_meV_per_magnetic_atom": -22}, {"order": "spins opposed in none of the Mn1–Mn2 pairs at 2.73 Å, none of the Mn1–Mn1 pairs at 3.75 Å and all of the Mn2–Mn2 pairs at 4.22 Å", "energy_meV_per_magnetic_atom": -11.7}, {"order": "spins opposed in none of the Mn1–Mn2 pairs at 2.73 Å, all of the Mn1–Mn1 pairs at 3.75 Å and none of the Mn2–Mn2 pairs at 4.22 Å", "energy_meV_per_magnetic_atom": -8.8}, {"order": "parallel spins", "energy_meV_per_magnetic_atom": 0}, {"order": "spins opposed in all of the Mn1–Mn2 pairs at 2.73 Å, all of the Mn1–Mn1 pairs at 3.75 Å and none of the Mn2–Mn2 pairs at 4.22 Å", "energy_meV_per_magnetic_atom": 27}]}, "ground_state": {"method": "r²SCAN", "program": "dft", "energy_above_hull_meV_per_atom": 86}, "notes_on_the_results": {"notes": ["By their coarse meshes of k-points, the list's energies can be several meV off.", "Spins are parallel out to 2.84 Å, and opposed in all of the Mn1–Mn1 pairs at 3.84 Å and in none of the Mn1–Mn2 pairs at 3.95 Å. The spins form (001) layers 2.2 to 4.3 Å apart, two up and two down.", "This is the lowest state found from 24 collinear starts. The list's distances and energies, per Mn, are from rougher runs with fewer k-points, on the structure relaxed from parallel spins. With the two compared states relaxed and with the full k-points, this state lies 28 meV per Mn below parallel spins. The list leaves out further states, from +5.0 up."]}}